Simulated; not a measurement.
{"formula": "Ho2Ti2O7", "space_group": "Fd-3m", "property": "band gap under pressure", "method": {"name": "r²SCAN, from cells of slightly less and more volume with the shape and atoms relaxed, at 0 K", "program": "our DFT code", "known_error": "In our tests of r²SCAN on nine mostly stiff crystals without moments, the gap's dE/d ln V was on average 1.0 eV from the measured one and its dE/dP 7 meV per GPa, though a soft crystal's error per GPa can be many times that; none of those tests used our PAW files with 4f in the core."}, "notes": ["With 4f held in the core, the band edges are those of the other electrons, and the real crystal may have a 4f level between them.", "The remaining notes are on the crystal's structure and ground state.", "A real form can lie above another if it is made at high pressure or temperature. DFT can also misrank two forms, as r²SCAN puts rutile above anatase, and hcp Co above bcc.", "Ho is calculated as trivalent, with its 4f electrons held in the core, so their moment and levels are left out. Its PAW file is pslibrary's, regenerated with an added f projector that was set by agreement with VASP.", "The gap in r²SCAN is usually too narrow, but the 4f levels that are left out, above all Pr's and Tb's, can really lie inside a wide gap, and make the real one narrower still."], "structure": {"origin_choice": 2, "cell": {"a": 10.054}, "sites": [["Ho", "16c", 0, 0, 0], ["Ti", "16d", 0.5, 0.5, 0.5], ["O", "8a", 0.125, 0.125, 0.125], ["O", "48f", 0.4192, 0.125, 0.125]], "relaxed_in": "r²SCAN", "starting_structure": "a calculated one from the Materials Project"}, "values": {"gap_slope_with_pressure_meV_per_GPa": 12.3, "gap_slope_with_log_volume_eV": -2.59, "least_direct_gap_slope_with_log_volume_eV": -2.02, "hydrostatic_bulk_modulus_GPa": 210}, "measured": ["The measured bulk modulus is 193.5 GPa, at room temperature, by resonant ultrasound spectroscopy, on a single crystal (Luan, thesis, 2011).", "Crystals usually soften as they warm, so a modulus that is measured at room temperature tends to lie below the true one at 0 K.", "Measured: bulk modulus 213 GPa (high-pressure X-ray diffraction)."], "ground_state": {"method": "r²SCAN", "program": "our DFT code", "energy_above_hull_meV_per_atom": 14, "band_gap_eV": 3.27, "magnetic_order_without_4f_moments": "none"}, "notes_on_the_results": {"notes": ["With 2% less and more volume (steps of 0.02 in ln V), and the shape and atoms relaxed, the pressure changes by +4.37 and −4.02 GPa, which is a bulk modulus of 210 GPa.", "The r²SCAN gap changes by +51 meV when squeezed and by −52 meV when stretched, so dE/d ln V is −2.59 eV and dE/dP is 12.3 meV per GPa.", "The least direct gap changes by +40 meV when squeezed and by −41 meV when stretched, so its dE/d ln V is −2.02 eV and its dE/dP is 9.6 meV per GPa.", "The remaining notes are on the crystal's structure and ground state.", "The crystal lies 14 meV per atom above another structure of this formula, one from the Materials Project in space group P2_1."]}, "run_times": {"this_property": ["Our DFT code, r²SCAN relaxation in a fixed cell, 3 runs (22 atoms, 6×6×6 k-mesh): from 8 s (2 steps) to 17 s (3 steps) on 16 vCPUs (AMD EPYC), summing to 40 s.", "Our DFT code, r²SCAN single point with band energies, 3 runs (22 atoms, 4×4×4 k-mesh, bands at 8 k-points): 10 to 12 s each on 4 vCPUs (AMD EPYC), summing to 33 s.", "Together these used 13 vCPU-minutes."]}}